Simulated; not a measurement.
{"formula": "NaTlOsCl6", "space_group": "C2", "property": "magnetic ordering temperature, exchange couplings and magnons", "method": {"name": "r²SCAN+rVV10 fit to collinear orders' energies, with a classical Monte Carlo", "program": "The DFT code and UppASD 6.0.2", "known_error": "On insulators in our tests, it came within a quarter of the measured ordering temperature for 8 of 17, and was mostly too high."}, "notes": ["These values belong to the calculated collinear order, which may well not be the real one, and another order would have others.", "The couplings are from the energies of collinear orders, with the relaxed crystal held. 14 runs were made, in cells of up to 36 atoms. The k-meshes have 24 to 45 points.", "The magnons are from linear spin-wave theory without anisotropy.", "The Curie–Weiss temperature is much rougher than an ordering temperature, and can have the wrong sign where couplings compete.", "A coupling's neighbours are the number of such pairs that an atom of its first site has, on average.", "With the same couplings, quantum spins S would have mean-field and Curie–Weiss temperatures (S + 1)/S times as large as these classical ones.", "The values leave out spin–orbit coupling.", "The remaining notes are on the crystal's structure and ground state.", "Without a U, the gap in r²SCAN+rVV10 of a compound with moments on an open d shell can be several times too narrow.", "The magnetic orders were compared without spin–orbit coupling, which is strong on Os, and can change which is lowest.", "r²SCAN+rVV10 can choose the wrong magnetic order, or give one to a crystal that really has none."], "caution": "The crystal's structure or ground state is in some doubt; see the notes after the results.", "values": {"neel_temperature_K": 20, "mean_field_temperature_K": 29, "curie_weiss_temperature_K": -29, "model_keeps_the_order": true, "magnon_bandwidth_meV": 8.1, "fastest_magnon_speed_km_per_s": 6.4, "slowest_magnon_speed_km_per_s": 2.1, "mean_spins_with_what_they_induce_μB": {"Os": 2.0}, "chief_couplings": [{"pair": "Os–Os", "distance_Å": 6.45, "neighbours": 2, "spins": "opposed", "J_meV": 0.36}, {"pair": "Os–Os", "distance_Å": 6.59, "neighbours": 4, "spins": "opposed", "J_meV": -1.74}, {"pair": "Os–Os", "distance_Å": 7.0, "neighbours": 2, "spins": "parallel", "J_meV": -0.28}, {"pair": "Os–Os", "distance_Å": 9.14, "neighbours": 4, "spins": "parallel", "J_meV": 0.04}, {"pair": "Os–Os", "distance_Å": 9.3, "neighbours": 4, "spins": "parallel", "J_meV": 0.12}, {"pair": "Os–Os", "distance_Å": 9.36, "neighbours": 2, "spins": "opposed", "J_meV": -0.62}]}, "structure": {"cell": {"a": 6.997, "b": 11.164, "c": 6.452, "beta": 91.85}, "sites": [["Na", "2a", 0, 0, 0], ["Tl", "2b", 0, 0.3127, 0.5], ["Os", "2a", 0, 0.6489, 0], ["Cl", "4c", 0.1437, 0.7995, 0.2018], ["Cl", "4c", 0.1597, 0.5054, 0.2039], ["Cl", "4c", 0.2453, 0.1417, 0.2292]], "relaxed_in": "r²SCAN+rVV10", "starting_structure": "a calculated one from the Alexandria database"}, "ground_state": {"method": "r²SCAN+rVV10", "program": "dft", "energy_above_hull_meV_per_atom": 74, "magnetic_order": "antiferromagnetic"}, "notes_on_the_results": {"notes": ["They are fitted to E = −Σ J e·e over pairs of unit vectors, so a positive J favours parallel spins. There are 6 couplings, out to 9.4 Å, which take in those of longer bonds. The fit misses the energies by 0.01 meV per spin, where those energies span 7.6 meV per spin.", "All of one atom's couplings add up to: Os +7.58 meV. In such a sum each counts as positive where it favours this order. In the model, parallel spins lie 7.5 meV per spin above this order, with the structure held.", "In the model this order is stable against every small turn, so no spiral, canting or other order lies lower.", "The remaining notes are on the crystal's structure and ground state.", "The crystal's relaxation began in space group P312 with 9 atoms in the primitive cell, and didn't keep that symmetry."]}, "run_times": {"this_property": ["r²SCAN+rVV10 single point, 14 runs (spin-polarised): from 21 s (18 atoms, 45 k-points) to 2.9 min (36 atoms, 30 k-points) on 16 vCPUs (Intel Xeon), summing to 17 min.", "UppASD, classical Heisenberg Monte Carlo temperature scan with the model's ground state and spin waves (2 spins and 18 couplings per cell, supercells of some thousands of spins): 23 s on 16 vCPUs (AMD EPYC).", "Together these used 4.5 vCPU-hours."]}}